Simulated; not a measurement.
{"formula": "MoN", "space_group": "P6_3/mmc", "property": "Bader charges", "method": {"name": "r²SCAN, with Bader's analysis of the density", "program": "our DFT code", "known_error": "In our tests on over 100 crystals, our DFT code's and VASP's mean charges of an element differed by 0.01 e in the median, and by about 0.3 e at most, in perchlorates, where our DFT code's match a calculation with all the electrons."}, "notes": ["A Bader charge is not an oxidation state: in a salt it's usually smaller, and in an alloy it also counts how the atoms share the space.", "Our own script averages the atoms' charges, and gives any maximum of the density on a bond between two like atoms of a non-metal or metalloid to those atoms.", "Electrons between the atoms, as in an electride, count as an atom's unless the density has a maximum there.", "The remaining notes are on the crystal's structure and ground state.", "A measured crystal that otherwise matches it is reported with a distortion to a lower symmetry, which the calculated one lacks."], "caution": "The crystal's structure or ground state is in some doubt; see the notes after the results.", "structure": {"cell": {"a": 2.847, "c": 5.673}, "sites": [["Mo", "2a", 0, 0, 0], ["N", "2c", "1/3", "2/3", 0.25]], "relaxed_in": "r²SCAN", "starting_structure": "a calculated one from the Materials Project"}, "values": {"mean_charges_e": {"Mo": 1.48, "N": -1.48}, "mean_basin_volumes_Å3": {"Mo": 10.8, "N": 9.1}}, "ground_state": {"method": "r²SCAN", "program": "our DFT code", "energy_above_hull_meV_per_atom": 60, "magnetic_order": "none"}, "notes_on_the_results": {"notes": ["The remaining notes are on the crystal's structure and ground state.", "Another structure of this formula, a measured one (COD 1532798) in space group P6_3mc, lies 27 meV per atom below the crystal."]}, "run_times": {"this_property": ["Our DFT code, r²SCAN single point with Bader charges (4 atoms, 6,348 k-points): 25 s on 4 vCPUs (Intel Xeon)."]}}